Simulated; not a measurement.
{"formula": "SnB4S7", "space_group": "Pmn2_1", "property": "orbital make-up of the electronic states", "method": {"name": "r²SCAN, with Löwdin's projections of the states", "program": "our DFT code", "known_error": "In our tests on 61 crystals, our DFT code and VASP agreed within 0.05 eV on a centre and 1 point on a share nine times in ten, but another choice of orbitals often changes a share by 10 to 60% of itself, and typically moves a centre by 0.1 eV, or by 0.3 for an early metal's d and 0.7 for a metal's p."}, "notes": ["Our DFT code projects the states on free atoms' orbitals, made orthogonal by Löwdin's method, and our own script averages over energy, so counts and shares are approximate.", "A shell's centre is the mean energy of the middle 80% of its filled states, over all its element's atoms, and its marks are the means around their 10% and 90% points. Its count includes its share of the bonds, so a formally empty shell has one too.", "Energies are from the valence-band top, and states are counted down to −17 eV. A shell may have gaps between its marks, so its centre is a mean and needn't be a level. Weight in a distant band can pull a mark far out, and the centre too.", "The shares of the highest filled and the lowest empty state are means over any states that are degenerate with them. Those within 0.3 eV can differ, since a flatter band nearby can outweigh that state.", "The rest of the states lies in shells that aren't named, such as most elements' outer s, or in no orbital, as between the atoms.", "These states are calculated without spin–orbit coupling, which would split Sn 5p.", "The remaining notes are on the crystal's structure and ground state.", "The gap in r²SCAN is typically 20 to 30% too narrow, by our tests."], "structure": {"cell": {"a": 13.356, "b": 5.501, "c": 5.325}, "sites": [["Sn", "2a", 0, 0.1235, 0], ["B", "4b", 0.1255, 0.6625, 0.2737], ["B", "4b", 0.2485, 0.1706, 0.2945], ["S", "2a", 0, 0.811, 0.389], ["S", "4b", 0.1277, 0.3321, 0.3819], ["S", "4b", 0.1281, 0.7093, 0.9174], ["S", "4b", 0.2388, 0.8371, 0.4178]], "relaxed_in": "r²SCAN", "starting_structure": "a calculated one from the Alexandria database"}, "values": {"filled_shells": {"Sn 5s": {"electrons_per_atom": 1.9, "centre_eV": -5.08, "lower_mark_eV": -7.9, "upper_mark_eV": -0.6}, "Sn 5p": {"electrons_per_atom": 1.6, "centre_eV": null, "lower_mark_eV": null, "upper_mark_eV": -1.0}, "B 2p": {"electrons_per_atom": 2.3, "centre_eV": null, "lower_mark_eV": null, "upper_mark_eV": -2.5}, "S 3p": {"electrons_per_atom": 4.3, "centre_eV": -3.68, "lower_mark_eV": -7.9, "upper_mark_eV": -1.0}}, "shares_within_0.3_eV_of_the_valence_band_top_percent": {"S 3p": 78, "Sn 5s": 13, "Sn 5p": 5, "B 2p": 2, "the rest": 3}, "shares_within_0.3_eV_of_the_conduction_band_bottom_percent": {"Sn 5p": 36, "S 3p": 21, "B 2p": 17, "the rest": 26}, "shares_of_the_highest_filled_state_percent": {"S 3p": 78, "Sn 5s": 15, "Sn 5p": 4, "B 2p": 1, "the rest": 2}, "shares_of_the_lowest_empty_state_percent": {"Sn 5p": 37, "S 3p": 17, "B 2p": 17, "the rest": 28}}, "ground_state": {"method": "r²SCAN", "program": "our DFT code", "energy_above_hull_meV_per_atom": 10, "magnetic_order": "none"}, "notes_on_the_results": {"notes": ["Part of Sn 5p lies far down, among the s bands, which pull its lower mark down to −12.0 eV, and can pull its centre too, which comes out at −3.50 eV, so neither is given as a value.", "Part of B 2p lies far down, among the s bands, which pull its lower mark down to −14.2 eV, and can pull its centre too, which comes out at −7.17 eV, so neither is given as a value."]}, "run_times": {"this_property": ["Our DFT code, r²SCAN single point with density of states (24 atoms, 75 k-points, 550-point k-mesh for the density of states): 87 s on 16 vCPUs (AMD EPYC)."]}}